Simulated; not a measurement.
{"formula": "Hg2TeO4", "space_group": "C2/c", "property": "relaxed structure and formation energy", "method": {"name": "r²SCAN+rVV10", "program": "our DFT code", "known_error": "On layered crystals in our tests, it missed measured formation enthalpies by 0.08 eV per atom and volumes by 1.9% on average. Its competing phases and elements may have used any of our builds. Put on one zero, their energies agreed within 0.13 meV per atom in nine of ten, but about one magnetic run in fifty ended in another state."}, "notes": ["The values with spin–orbit coupling rest on a further run, with no atom moved. All the others leave it out. In our tests on six compounds, our DFT code and VASP differed by 0.01 eV per atom on average in the coupling's effect on the formation energy.", "The hull is built from a list of measured and predicted phases of these elements, in the same method. Most of those were relaxed by a learned potential and then loosely by DFT, which in a few left the potential's cell as it was.", "A label such as O1 counts that element's sites, in the structure's order.", "The gap in r²SCAN+rVV10 is typically 20 to 30% too narrow, by our tests."], "values": {"formation_energy_eV_per_atom": -0.774, "energy_above_hull_meV_per_atom": 9, "cohesive_energy_eV_per_atom": 2.97, "band_gap_eV": 2.05, "gap_is_direct": false, "least_direct_gap_eV": 2.17, "density_g_per_cm3": 8.5, "volume_Å3_per_atom": 16.53, "magnetic_order": "none", "formation_energy_with_spin_orbit_eV_per_atom": -0.759, "band_gap_with_spin_orbit_eV": 2.08, "least_direct_gap_with_spin_orbit_eV": 2.19, "dimensions_of_bonding": 2, "is_polar": false, "nearest_neighbours_Å": {"Te–O": 1.87, "Hg–O": 2.12}, "neighbours": {"Hg": "2 O at 2.12 and 2.82 Å and 1 Hg at 2.53 Å [1 more O at 2.95 Å]", "Te": "6 O (2 at 1.87, 2 at 1.97 and 2 at 1.99 Å) [TeO₆ octahedron, angles 79 to 100°]", "O1": "2 Te at 1.97 and 1.99 Å (101° apart)", "O2": "1 Te at 1.87 Å and 2 Hg at 2.12 and 2.82 Å"}, "lowest_mixture_of_other_formulas": [{"formula": "Hg3TeO6", "space_group": "Ia-3", "share_of_atoms": 0.408, "formation_energy_eV_per_atom": -0.756, "structure_is_from": "the Materials Project"}, {"formula": "Hg2TeO3", "space_group": "Ibam", "share_of_atoms": 0.367, "formation_energy_eV_per_atom": -0.741, "structure_is_by_analogy": true}, {"formula": "Hg2Te2O7", "space_group": "C2/c", "share_of_atoms": 0.225, "formation_energy_eV_per_atom": -0.9, "structure_is_from": "the Materials Project"}], "energy_above_that_mixture_meV_per_atom": 9}, "structure": {"cell": {"a": 9.219, "b": 10.435, "c": 5.082, "beta": 108.74}, "sites": [["Hg", "8f", 0.1385, 0.1418, 0.2569], ["Te", "4e", 0, 0.5813, 0.25], ["O", "8f", 0.1205, 0.444, 0.1438], ["O", "8f", 0.1388, 0.2941, 0.7158]], "relaxed_in": "r²SCAN+rVV10", "before_relaxation": {"source": "a calculated one, made by putting other elements into a structure from the Materials Project or the Crystallography Open Database and relaxing it with the learned potential PET-OMat", "space_group": "C2/c", "cell": {"a": 9.282, "b": 12.036, "c": 5.14, "beta": 105.6}, "sites": [["Hg", "8f", 0.141, 0.147, 0.2706], ["Te", "4e", 0, 0.5721, 0.25], ["O", "8f", 0.1212, 0.4525, 0.1282], ["O", "8f", 0.1329, 0.314, 0.698]]}}, "notes_on_the_results": {"notes": ["DFT reaches this structure both by itself and after a learned potential has taken the relaxation's first steps. No distortion of lower symmetry was looked for, except any that an order of spins or orbitals brings, so the crystal may be unstable against one.", "Through its 6 O, Te shares edges with 2 Te. That count leaves out Hg.", "The strongest bonds, judged by their lengths, form layers, and the shortest contact between those is Hg–O at 2.82 Å. The longer bonds between the layers would make it count as three-dimensional if all were about 0.1 Å shorter, so calling it layered says little about how firmly the layers hold.", "The formation energy is relative to solid Hg, trigonal Te and O₂ molecules.", "Another structure of this formula, one built by analogy in space group P2/c, lies 135 meV per atom above the crystal.", "No moments survive from a start with parallel spins.", "The band gap is indirect, from a point near k = (0.16, 0, −0.02) to a point near k = (0.48, 0, 0.03). At their nearest, the two edges' k-points lie 0.26 Å⁻¹ apart. The least direct gap lies at a point near k = (0.42, 0, 0.03). Here k is in the reciprocal axes of the conventional cell."]}, "run_times": {"relaxation_and_ground_state": ["The learned potential PET-MAD, first guess at the structure, which DFT may not use (14 atoms): 12 s on 4 vCPUs (Intel Xeon).", "Our DFT code, r²SCAN+rVV10 single point, 3 runs (14 atoms): from 9 s (36 k-points) to 21 s (36 k-points, spin-polarised) on 4 vCPUs (Intel Xeon), summing to 50 s.", "Our DFT code, r²SCAN+rVV10 relaxation, 4 runs (14 atoms): from 13 s (45 k-points, 2 steps) to 38 s (45 k-points, 10 steps) on 4 vCPUs, summing to 91 s.", "Our DFT code, r²SCAN+rVV10 relaxation (14 atoms, 192 k-points, 2 steps): 9 s on 16 vCPUs (Intel Xeon).", "Our DFT code, r²SCAN+rVV10 single point with band energies, 2 runs (14 atoms, 45 k-points): 14 s (bands at 23 k-points) and 74 s (bands at 92 k-points) on 4 vCPUs (AMD EPYC).", "Our DFT code, r²SCAN+rVV10+SOC single point with band energies (14 atoms, 36 k-points, bands at 14 k-points): 3 s on one H100 GPU.", "Together these used 18 vCPU-minutes and 3 s of an H100."]}}